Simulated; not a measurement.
{"series": "on several surfaces: first AlMe₂Cl monomer binds at X–H and loses Me as CH₄; and in this step the radical NH₂ takes a hydrogen from the grafted group's Me", "what_changes": "the surface", "about": "These values are gathered from the members' own records, and the series may have further members that aren't given here. A pair of members is compared in the methods that have both. The methods disagree on it if two put it in opposite orders, each by more than any stated margin, and it's otherwise too close to tell if one is within that margin. Signs are counted likewise. A percentage is null where the mean size is within the margin. Agreement between methods doesn't show that they're right.", "quantities": [{"quantity": "the barrier from the lowest earlier minimum on the surface to the saddle, in eV", "methods_and_checks": ["Plane-wave PAW DFT on slabs in VASP 6.6.1, with no zero-point terms. A learned potential proposed the structures, r²SCAN+rVV10 converged them, and any other method is a single point on those. This sort of step hasn't been checked against measurements. Where 17 of our saddles' energies from the gas were set against experiments, mostly for small molecules on silicon and metals, r²SCAN+rVV10 was off by 0.38 eV on average (70% of their mean size), and too low in 16. On the same structures the error was 0.30 eV (55%) in rev-vdW-DF2, 0.28 eV (51%) in RPBE. These checks, and any counts of repeated searches, are from calculations in our DFT code, another code. On our DFT code's structures for 81 cases, VASP's barriers and energies differed from that code's by a mean 0.016 eV in r²SCAN+rVV10 (1.4% of their mean size), by 0.009 eV or less in HSE06-D3(BJ) and RPBE (under 1%), and by 0.031 eV in rev-vdW-DF2 (3%). In the 38 quickest of 64 cases that were repeated whole, r²SCAN+rVV10's values differed by a median 0.013 eV (1%). But three of those searches ended with another path or site, and had values up to fourfold, or 1.5 eV, apart. RPBE has no dispersion term, so can put a state that dispersion binds, as it does a large adsorbed molecule, far too high. The methods' agreement is therefore also counted without it."], "members": [{"member": "AlN(10-10), with one NH₂ on each top Al and one H on each top N", "note": "Its radical was aimed by rule, with no wider search.", "r²SCAN+rVV10": 0.14, "HSE06-D3(BJ)": 0.2, "rev-vdW-DF2": 0.04, "RPBE": 0.15}, {"member": "α-cristobalite SiO₂(101) with 4.9 single silanols per nm²", "note": "Its own record lists a doubt. Its radical was aimed by rule, with no wider search. It takes a hydrogen bond from an OH neither at the path's start nor at its top saddle.", "r²SCAN+rVV10": 0.27, "HSE06-D3(BJ)": 0.34, "rev-vdW-DF2": 0.13, "RPBE": 0.19}], "agreement": {"margin": 0.03, "all methods but RPBE": {"on_each_member's_sign": {"agree": 2, "disagree": 0}, "on_each_pair's_order": {"agree": 1, "disagree": 0}}, "all methods": {"on_each_member's_sign": {"agree": 2, "disagree": 0}, "on_each_pair's_order": {"agree": 1, "disagree": 0}}, "HSE06-D3(BJ) against r²SCAN+rVV10": {"on_each_member's_sign": {"agree": 2, "disagree": 0}, "on_each_pair's_order": {"agree": 1, "disagree": 0}, "mean_difference": 0.065, "mean_absolute_difference_as_percent_of_the_mean_size": 31.7, "mean_absolute_difference_in_changes_between_members_as_percent_of_their_mean_size": 7.7}, "rev-vdW-DF2 against r²SCAN+rVV10": {"on_each_member's_sign": {"agree": 2, "disagree": 0}, "on_each_pair's_order": {"agree": 1, "disagree": 0}, "mean_difference": -0.12, "mean_absolute_difference_as_percent_of_the_mean_size": 58.5, "mean_absolute_difference_in_changes_between_members_as_percent_of_their_mean_size": 30.8}, "RPBE against r²SCAN+rVV10": {"on_each_member's_sign": {"agree": 2, "disagree": 0}, "on_each_pair's_order": {"agree": 1, "disagree": 0}, "mean_difference": -0.035, "mean_absolute_difference_as_percent_of_the_mean_size": 22.0, "mean_absolute_difference_in_changes_between_members_as_percent_of_their_mean_size": 69.2}}}, {"quantity": "the largest rise on the whole way from the reactants to the products, any desorption included, in eV", "methods_and_checks": ["Plane-wave PAW DFT on slabs in VASP 6.6.1, with no zero-point terms. A learned potential proposed the structures, r²SCAN+rVV10 converged them, and any other method is a single point on those. This sort of step hasn't been checked against measurements. Where 17 of our saddles' energies from the gas were set against experiments, mostly for small molecules on silicon and metals, r²SCAN+rVV10 was off by 0.38 eV on average (70% of their mean size), and too low in 16. On the same structures the error was 0.30 eV (55%) in rev-vdW-DF2, 0.28 eV (51%) in RPBE. These checks, and any counts of repeated searches, are from calculations in our DFT code, another code. On our DFT code's structures for 81 cases, VASP's barriers and energies differed from that code's by a mean 0.016 eV in r²SCAN+rVV10 (1.4% of their mean size), by 0.009 eV or less in HSE06-D3(BJ) and RPBE (under 1%), and by 0.031 eV in rev-vdW-DF2 (3%). In the 38 quickest of 64 cases that were repeated whole, r²SCAN+rVV10's values differed by a median 0.013 eV (1%). But three of those searches ended with another path or site, and had values up to fourfold, or 1.5 eV, apart. RPBE has no dispersion term, so can put a state that dispersion binds, as it does a large adsorbed molecule, far too high. The methods' agreement is therefore also counted without it."], "members": [{"member": "AlN(10-10), with one NH₂ on each top Al and one H on each top N", "note": "Its radical was aimed by rule, with no wider search.", "r²SCAN+rVV10": 0.28, "HSE06-D3(BJ)": 0.27, "rev-vdW-DF2": 0.25, "RPBE": 0.15}, {"member": "α-cristobalite SiO₂(101) with 4.9 single silanols per nm²", "note": "Its own record lists a doubt. Its radical was aimed by rule, with no wider search. It takes a hydrogen bond from an OH neither at the path's start nor at its top saddle.", "r²SCAN+rVV10": 0.27, "HSE06-D3(BJ)": 0.34, "rev-vdW-DF2": 0.13, "RPBE": 0.19}], "agreement": {"margin": 0.03, "all methods but RPBE": {"on_each_member's_sign": {"agree": 2, "disagree": 0}, "on_each_pair's_order": {"agree": 0, "disagree": 1}}, "all methods": {"on_each_member's_sign": {"agree": 2, "disagree": 0}, "on_each_pair's_order": {"agree": 0, "disagree": 1}}, "HSE06-D3(BJ) against r²SCAN+rVV10": {"on_each_member's_sign": {"agree": 2, "disagree": 0}, "on_each_pair's_order": {"agree": 0, "disagree": 0, "too_close_to_tell": 1}, "mean_difference": 0.03, "mean_absolute_difference_as_percent_of_the_mean_size": 14.5, "mean_absolute_difference_in_changes_between_members_as_percent_of_their_mean_size": null}, "rev-vdW-DF2 against r²SCAN+rVV10": {"on_each_member's_sign": {"agree": 2, "disagree": 0}, "on_each_pair's_order": {"agree": 0, "disagree": 0, "too_close_to_tell": 1}, "mean_difference": -0.085, "mean_absolute_difference_as_percent_of_the_mean_size": 30.9, "mean_absolute_difference_in_changes_between_members_as_percent_of_their_mean_size": null}, "RPBE against r²SCAN+rVV10": {"on_each_member's_sign": {"agree": 2, "disagree": 0}, "on_each_pair's_order": {"agree": 0, "disagree": 0, "too_close_to_tell": 1}, "mean_difference": -0.105, "mean_absolute_difference_as_percent_of_the_mean_size": 38.2, "mean_absolute_difference_in_changes_between_members_as_percent_of_their_mean_size": null}}}, {"quantity": "the saddle's energy from the gas, in eV", "methods_and_checks": ["Plane-wave PAW DFT on slabs in VASP 6.6.1, with no zero-point terms. A learned potential proposed the structures, r²SCAN+rVV10 converged them, and any other method is a single point on those. This sort of step hasn't been checked against measurements. Where 17 of our saddles' energies from the gas were set against experiments, mostly for small molecules on silicon and metals, r²SCAN+rVV10 was off by 0.38 eV on average (70% of their mean size), and too low in 16. On the same structures the error was 0.30 eV (55%) in rev-vdW-DF2, 0.28 eV (51%) in RPBE. These checks, and any counts of repeated searches, are from calculations in our DFT code, another code. On our DFT code's structures for 81 cases, VASP's barriers and energies differed from that code's by a mean 0.016 eV in r²SCAN+rVV10 (1.4% of their mean size), by 0.009 eV or less in HSE06-D3(BJ) and RPBE (under 1%), and by 0.031 eV in rev-vdW-DF2 (3%). In the 38 quickest of 64 cases that were repeated whole, r²SCAN+rVV10's values differed by a median 0.013 eV (1%). But three of those searches ended with another path or site, and had values up to fourfold, or 1.5 eV, apart. RPBE has no dispersion term, so can put a state that dispersion binds, as it does a large adsorbed molecule, far too high. The methods' agreement is therefore also counted without it."], "members": [{"member": "AlN(10-10), with one NH₂ on each top Al and one H on each top N", "note": "Its radical was aimed by rule, with no wider search.", "r²SCAN+rVV10": -0.09, "HSE06-D3(BJ)": 0.0, "rev-vdW-DF2": -0.21, "RPBE": 0.14}, {"member": "α-cristobalite SiO₂(101) with 4.9 single silanols per nm²", "note": "Its own record lists a doubt. Its radical was aimed by rule, with no wider search. It takes a hydrogen bond from an OH neither at the path's start nor at its top saddle.", "r²SCAN+rVV10": 0.16, "HSE06-D3(BJ)": 0.22, "rev-vdW-DF2": 0.03, "RPBE": 0.2}], "agreement": {"margin": 0.03, "all methods but RPBE": {"on_each_member's_sign": {"agree": 0, "disagree": 0, "too_close_to_tell": 2}, "on_each_pair's_order": {"agree": 1, "disagree": 0}}, "all methods": {"on_each_member's_sign": {"agree": 0, "disagree": 1, "too_close_to_tell": 1}, "on_each_pair's_order": {"agree": 1, "disagree": 0}}, "HSE06-D3(BJ) against r²SCAN+rVV10": {"on_each_member's_sign": {"agree": 1, "disagree": 0, "too_close_to_tell": 1}, "on_each_pair's_order": {"agree": 1, "disagree": 0}, "mean_difference": 0.075, "mean_absolute_difference_as_percent_of_the_mean_size": 60.0, "mean_absolute_difference_in_changes_between_members_as_percent_of_their_mean_size": 12.0}, "rev-vdW-DF2 against r²SCAN+rVV10": {"on_each_member's_sign": {"agree": 1, "disagree": 0, "too_close_to_tell": 1}, "on_each_pair's_order": {"agree": 1, "disagree": 0}, "mean_difference": -0.125, "mean_absolute_difference_as_percent_of_the_mean_size": 100.0, "mean_absolute_difference_in_changes_between_members_as_percent_of_their_mean_size": 4.0}, "RPBE against r²SCAN+rVV10": {"on_each_member's_sign": {"agree": 1, "disagree": 1}, "on_each_pair's_order": {"agree": 1, "disagree": 0}, "mean_difference": 0.135, "mean_absolute_difference_as_percent_of_the_mean_size": 108.0, "mean_absolute_difference_in_changes_between_members_as_percent_of_their_mean_size": 76.0}}}, {"quantity": "the adsorption energy, in eV", "methods_and_checks": ["Plane-wave PAW DFT on slabs in VASP 6.6.1, with no zero-point terms. A learned potential proposed the structures, r²SCAN+rVV10 converged them, and any other method is a single point on those. This sort of step hasn't been checked against measurements. Where 17 of our saddles' energies from the gas were set against experiments, mostly for small molecules on silicon and metals, r²SCAN+rVV10 was off by 0.38 eV on average (70% of their mean size), and too low in 16. On the same structures the error was 0.30 eV (55%) in rev-vdW-DF2, 0.28 eV (51%) in RPBE. These checks, and any counts of repeated searches, are from calculations in our DFT code, another code. On our DFT code's structures for 81 cases, VASP's barriers and energies differed from that code's by a mean 0.016 eV in r²SCAN+rVV10 (1.4% of their mean size), by 0.009 eV or less in HSE06-D3(BJ) and RPBE (under 1%), and by 0.031 eV in rev-vdW-DF2 (3%). In the 38 quickest of 64 cases that were repeated whole, r²SCAN+rVV10's values differed by a median 0.013 eV (1%). But three of those searches ended with another path or site, and had values up to fourfold, or 1.5 eV, apart. RPBE has no dispersion term, so can put a state that dispersion binds, as it does a large adsorbed molecule, far too high. The methods' agreement is therefore also counted without it."], "members": [{"member": "AlN(10-10), with one NH₂ on each top Al and one H on each top N", "note": "Its radical was aimed by rule, with no wider search.", "r²SCAN+rVV10": -0.23, "HSE06-D3(BJ)": -0.21, "rev-vdW-DF2": -0.25, "RPBE": -0.01}, {"member": "α-cristobalite SiO₂(101) with 4.9 single silanols per nm²", "note": "Its own record lists a doubt. Its radical was aimed by rule, with no wider search. It takes a hydrogen bond from an OH neither at the path's start nor at its top saddle.", "r²SCAN+rVV10": -0.11, "HSE06-D3(BJ)": -0.12, "rev-vdW-DF2": -0.1, "RPBE": 0.0}], "agreement": {"margin": 0.03, "all methods but RPBE": {"on_each_member's_sign": {"agree": 2, "disagree": 0}, "on_each_pair's_order": {"agree": 1, "disagree": 0}}, "all methods": {"on_each_member's_sign": {"agree": 0, "disagree": 0, "too_close_to_tell": 2}, "on_each_pair's_order": {"agree": 0, "disagree": 0, "too_close_to_tell": 1}}, "HSE06-D3(BJ) against r²SCAN+rVV10": {"on_each_member's_sign": {"agree": 2, "disagree": 0}, "on_each_pair's_order": {"agree": 1, "disagree": 0}, "mean_difference": 0.005, "mean_absolute_difference_as_percent_of_the_mean_size": 8.8, "mean_absolute_difference_in_changes_between_members_as_percent_of_their_mean_size": 25.0}, "rev-vdW-DF2 against r²SCAN+rVV10": {"on_each_member's_sign": {"agree": 2, "disagree": 0}, "on_each_pair's_order": {"agree": 1, "disagree": 0}, "mean_difference": -0.005, "mean_absolute_difference_as_percent_of_the_mean_size": 8.8, "mean_absolute_difference_in_changes_between_members_as_percent_of_their_mean_size": 25.0}, "RPBE against r²SCAN+rVV10": {"on_each_member's_sign": {"agree": 0, "disagree": 0, "too_close_to_tell": 2}, "on_each_pair's_order": {"agree": 0, "disagree": 0, "too_close_to_tell": 1}, "mean_difference": 0.165, "mean_absolute_difference_as_percent_of_the_mean_size": 97.1, "mean_absolute_difference_in_changes_between_members_as_percent_of_their_mean_size": 91.7}}}, {"quantity": "the reaction energy, in eV", "methods_and_checks": ["Plane-wave PAW DFT on slabs in VASP 6.6.1, with no zero-point terms. A learned potential proposed the structures, r²SCAN+rVV10 converged them, and any other method is a single point on those. This sort of step hasn't been checked against measurements. Where 17 of our saddles' energies from the gas were set against experiments, mostly for small molecules on silicon and metals, r²SCAN+rVV10 was off by 0.38 eV on average (70% of their mean size), and too low in 16. On the same structures the error was 0.30 eV (55%) in rev-vdW-DF2, 0.28 eV (51%) in RPBE. These checks, and any counts of repeated searches, are from calculations in our DFT code, another code. On our DFT code's structures for 81 cases, VASP's barriers and energies differed from that code's by a mean 0.016 eV in r²SCAN+rVV10 (1.4% of their mean size), by 0.009 eV or less in HSE06-D3(BJ) and RPBE (under 1%), and by 0.031 eV in rev-vdW-DF2 (3%). In the 38 quickest of 64 cases that were repeated whole, r²SCAN+rVV10's values differed by a median 0.013 eV (1%). But three of those searches ended with another path or site, and had values up to fourfold, or 1.5 eV, apart. RPBE has no dispersion term, so can put a state that dispersion binds, as it does a large adsorbed molecule, far too high. The methods' agreement is therefore also counted without it."], "members": [{"member": "AlN(10-10), with one NH₂ on each top Al and one H on each top N", "note": "Its radical was aimed by rule, with no wider search.", "r²SCAN+rVV10": -0.47, "HSE06-D3(BJ)": -0.47, "rev-vdW-DF2": -0.52, "RPBE": -0.5}, {"member": "α-cristobalite SiO₂(101) with 4.9 single silanols per nm²", "note": "Its own record lists a doubt. Its radical was aimed by rule, with no wider search. It takes a hydrogen bond from an OH neither at the path's start nor at its top saddle.", "r²SCAN+rVV10": -0.34, "HSE06-D3(BJ)": -0.34, "rev-vdW-DF2": -0.36, "RPBE": -0.35}], "agreement": {"margin": 0.03, "all methods but RPBE": {"on_each_member's_sign": {"agree": 2, "disagree": 0}, "on_each_pair's_order": {"agree": 1, "disagree": 0}}, "all methods": {"on_each_member's_sign": {"agree": 2, "disagree": 0}, "on_each_pair's_order": {"agree": 1, "disagree": 0}}, "HSE06-D3(BJ) against r²SCAN+rVV10": {"on_each_member's_sign": {"agree": 2, "disagree": 0}, "on_each_pair's_order": {"agree": 1, "disagree": 0}, "mean_difference": 0.0, "mean_absolute_difference_as_percent_of_the_mean_size": 0.0, "mean_absolute_difference_in_changes_between_members_as_percent_of_their_mean_size": 0.0}, "rev-vdW-DF2 against r²SCAN+rVV10": {"on_each_member's_sign": {"agree": 2, "disagree": 0}, "on_each_pair's_order": {"agree": 1, "disagree": 0}, "mean_difference": -0.035, "mean_absolute_difference_as_percent_of_the_mean_size": 8.6, "mean_absolute_difference_in_changes_between_members_as_percent_of_their_mean_size": 23.1}, "RPBE against r²SCAN+rVV10": {"on_each_member's_sign": {"agree": 2, "disagree": 0}, "on_each_pair's_order": {"agree": 1, "disagree": 0}, "mean_difference": -0.02, "mean_absolute_difference_as_percent_of_the_mean_size": 4.9, "mean_absolute_difference_in_changes_between_members_as_percent_of_their_mean_size": 15.4}}}]}